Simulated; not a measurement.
{"formula": "AgCu3O2", "space_group": "R-3m", "property": "point defect", "of": {"defect": "Ag on Cu's site"}, "method": {"name": "HSE06 supercell at one k-point, with the atoms held where r²SCAN left them after a search in PBEsol, and corrected for its size", "program": "VASP 6.6.1, with our DFT code for the band gap and the permittivities, and pydefect 0.10.1 for the correction"}, "notes": ["Charges from +2 to −2 were calculated, in a supercell of 54 atoms whose images lie 9.8 Å apart. There, at one mean-value k-point, away from Γ, VASP relaxed 14 defect structures with PBEsol, and then, with r²SCAN, the best at each charge that the defect held. A relaxation stops, often at its first step in the second functional, once it is predicted to gain under 4 meV more in the first or 8 meV in the second, and that gain is counted. One that runs out of steps may have up to 50 meV left. The size correction (after Kumagai and Oba) uses a static permittivity of 7.6 to 10.5 by axis.", "Where Ag has a partly filled d or f shell, its levels are less sure, since its structures and spins come from semilocal functionals, and a hybrid too can misplace such a shell.", "An electron that might trap itself beside it wasn't sought. Only the nearest neighbours are listed, so longer bonds may be left out.", "The remaining notes are on the crystal's structure and ground state.", "r²SCAN binds monovalent Cu in oxides too weakly against divalent Cu and the metal, by about 0.1 eV for each Cu atom in our test against measurement. So it makes Cu₂O unstable against CuO and Cu, though the real one is stable.", "r²SCAN puts Cu's and Ag's filled d levels too high, so such a compound's gap is typically 0.8 to 1.5 eV too narrow, and can close."], "caution": "The crystal's structure or ground state is in some doubt; see the notes after the results.", "structure": {"cell": {"a": 5.671, "c": 9.123}, "sites": [["Ag", "3a", 0, 0, 0], ["Cu", "9e", 0.5, 0, 0], ["O", "6c", 0, 0, 0.2457]], "relaxed_in": "r²SCAN", "starting_structure": "a calculated one from the Open Quantum Materials Database"}, "values": {"host_band_gap_eV": 1.95, "stable_charges": [0], "transition_levels": []}, "ground_state": {"method": "r²SCAN", "program": "our DFT code", "energy_above_hull_meV_per_atom": 77, "magnetic_order": "none"}, "notes_on_the_results": {"notes": ["VASP then ran HSE06 on two of the defect's structures and on the perfect cell, with the atoms held. Those are the states that were stable in r²SCAN or might become so, with any other spin that lay lowest in PBEsol but that neither of the two could hold, and the hybrid hasn't tested any other charge. The valence-band top is the perfect cell's highest level, moved by r²SCAN's step from its k-point to the true top, and the gap of 1.9 eV is HSE06's by our DFT code.", "The defect is neutral at every Fermi level, with no level found in the gap. No positive state was found to be stable in the gap. No negative state was found to be stable in the gap (though the crossing (0/−1) lies only 0.31 eV inside the conduction band).", "Counting from the valence-band top, the study from r²SCAN's energies, in the same gap, has no level in the gap.", "At a charge of 0, it has 2 O at 2.07 Å, where Cu had 2 O at 1.82 Å.", "The remaining notes are on the crystal's structure and ground state.", "The crystal's relaxation moved far from the starting structure."], "on_the_method": {"known_error": "This sort of defect wasn't checked systematically, but donors' levels deeper than 0.1 eV were 0.3 eV from measured ones on average, and anion vacancies' 0.5 eV."}}, "run_times": {"this_property": ["Our DFT code, r²SCAN single point (6 atoms, 5×5×5 k-mesh): 5 s on 4 vCPUs (Intel Xeon).", "Our DFT code, HSE06 single point with band energies (6 atoms, 175 k-points, bands at 4 k-points): 43 s on 16 vCPUs (AMD EPYC).", "Our DFT code, r²SCAN single point with band energies (6 atoms, 200 k-points, bands at 4 k-points): 5 s on 4 vCPUs (Intel Xeon).", "Our DFT code, r²SCAN DFPT Γ-point phonons, permittivity and Born charges with their ground state (6 atoms, 7×7×7 k-mesh, further k-points of its own for the field's response): 22 s on 16 vCPUs (AMD EPYC).", "pydefect, finite-size charge corrections, 15 runs: 2 to 3 s each on 4 vCPUs, summing to 32 s.", "Its runs, timed or not, include those on the perfect crystal, and the semilocal search for the defect's structures."]}}